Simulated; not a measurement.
{"formula": "Rb4AgCd3F12", "space_group": "Im-3m", "property": "relaxed structure and formation energy", "method": {"name": "r²SCAN", "program": "dft", "known_error": "On oxides and halides in our tests, it missed measured formation enthalpies by 0.07 eV per atom and volumes by 1% on average. Its competing phases and elements may have used any of our builds. Put on one zero, their energies agreed within 0.13 meV per atom in nine of ten, but about one magnetic run in fifty ended in another state."}, "notes": ["A learned potential took the relaxation's first steps, and DFT finished it. No distortion of lower symmetry was looked for, except any that an order of spins or orbitals brings, so the crystal may be unstable against one.", "The hull is built from a list of measured and predicted phases of these elements, in the same method. Most of those were relaxed by a learned potential and then loosely by DFT, which in a few left the potential's cell as it was.", "In our tests the cohesive energies of 22 transition metals missed by 0.4 eV per atom on average, and a compound carries its elements' errors in proportion.", "A label such as F1 counts that element's sites, in the structure's order.", "The formation energy is relative to bcc Rb, fcc Ag, hcp Cd and F₂ molecules.", "Our list of phases has no other structure of this formula, so none was compared.", "r²SCAN can choose the wrong magnetic order, or give one to a crystal that really has none."], "caution": "Some of these results are doubtful; see the notes after them.", "structure": {"cell": {"a": 8.821}, "sites": [["Rb", "8c", 0.25, 0.25, 0.25], ["Ag", "2a", 0, 0, 0], ["Cd", "6b", 0, 0.5, 0.5], ["F", "12d", 0.25, 0, 0.5], ["F", "12e", 0.25, 0, 0]], "relaxed_in": "r²SCAN", "before_relaxation": {"source": "a calculated one from the Alexandria database", "space_group": "Im-3m", "cell": {"a": 8.98}, "sites": [["Rb", "8c", 0.25, 0.25, 0.25], ["Ag", "2a", 0, 0, 0], ["Cd", "6b", 0, 0.5, 0.5], ["F", "12d", 0.25, 0, 0.5], ["F", "12e", 0.2514, 0, 0]]}}, "values": {"formation_energy_eV_per_atom": -2.531, "energy_above_hull_meV_per_atom": 19, "cohesive_energy_eV_per_atom": 3.51, "band_gap_eV": 0.41, "density_g_per_cm3": 4.91, "volume_Å3_per_atom": 17.16, "magnetic_order": "antiferromagnetic", "kind_of_order_is_decided_in_this_method": true, "net_moment_μB_per_formula_unit": 0.0, "dimensions_of_bonding": 3, "is_polar": false, "nearest_neighbours_Å": {"Ag–F": 2.2, "Cd–F": 2.21, "Rb–F": 3.12}, "neighbours": {"Rb": "12 F at 3.12 Å [RbF₁₂ cuboctahedron]", "Ag": "6 F at 2.20 Å [AgF₆ octahedron]", "Cd": "6 F at 2.21 Å [CdF₆ octahedron]", "F1": "2 Cd at 2.21 Å (180° apart) and 4 Rb at 3.12 Å", "F2": "1 Ag at 2.20 Å, 1 Cd at 2.21 Å (Ag–F–Cd 180°) and 4 Rb at 3.12 Å"}, "shortest_distances_of_other_pairs_Å": {"Rb–Ag": 3.82, "Rb–Cd": 3.82}, "lowest_mixture_of_other_formulas": [{"formula": "RbCdF3", "space_group": "Pm-3m", "share_of_atoms": 0.75, "formation_energy_eV_per_atom": -2.712, "structure_is_from": "the Materials Project"}, {"formula": "RbAgF3", "space_group": "I4/mcm", "share_of_atoms": 0.25, "formation_energy_eV_per_atom": -2.067, "structure_is_from": "the Materials Project"}], "energy_above_that_mixture_meV_per_atom": 19}, "notes_on_the_results": {"notes": ["Through its 6 F, Ag shares corners with 6 Cd. Through its 6 F, Cd shares corners with 2 Ag and 4 Cd (Cd–F–Cd 180°). That count leaves out Rb.", "A distortion to a lower symmetry strains the crystal by up to 1.4% and shifts atoms by up to 0.09 Å, which is averaged out in the structure that is given. Before that averaging, Ag has 6 F (2 at 2.09 and 4 at 2.26 Å).", "Whether the band gap is direct is left open, since the calculated cell, of 40 atoms, is nearly 8 copies of a smaller one, whose bands it folds together.", "Without a U, the gap in r²SCAN of a compound with moments on an open d shell can be several times too narrow."]}, "run_times": {"relaxation_and_ground_state": ["The learned potential PET-MAD, first guess at the structure, which DFT may not use (20 atoms): 17 s on 4 vCPUs (AMD EPYC).", "r²SCAN single point, 9 runs (20 atoms): from 13 s (3×3×3 k-mesh, spin-polarised) to 29 s (4×4×4 k-mesh, spin-polarised, light settings) on 4 vCPUs (Intel Xeon), summing to 2.9 min.", "r²SCAN single point, 7 runs (spin-polarised): from 9 s (40 atoms, 32 k-points, light settings) to 65 s (80 atoms, 16 k-points, light settings) on 16 vCPUs (Intel Xeon), summing to 2.7 min.", "r²SCAN relaxation, 3 runs (20 atoms, 5×5×5 k-mesh, spin-polarised): from 13 s (4 steps) to 19 s (11 steps) on 16 vCPUs, summing to 50 s.", "r²SCAN single point with band energies, 2 runs (40 atoms, 63 k-points, spin-polarised): 31 s (bands at 12 k-points) and 47 s (bands at 74 k-points) on 16 vCPUs.", "Together these used 90 vCPU-minutes."]}}